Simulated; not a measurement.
{"formula": "MgPd2PtO6", "space_group": "Cmmm", "property": "Seebeck coefficient against doping and temperature", "of": {"carriers": "holes"}, "method": {"name": "Boltzmann equation at a constant relaxation time, on r²SCAN's bands with spin–orbit coupling", "program": "The DFT code and BoltzTraP2 26.3.1", "known_error": "In our tests on six undoped semimetals at 300 K, it had the wrong sign in four, and missed the measured coefficients by 9 to 177 μV/K. In later tests with the DFT code on ScAs and WSi₂, whose bands overlap by over 1 eV, it had the right signs, and missed their small coefficients by up to 7 μV/K. In our tests on 18 doped crystals with gaps under 1 eV in r²SCAN, it missed 76 measured coefficients by 24 μV/K in the median, and nine in ten by under 100."}, "notes": ["BoltzTraP2 interpolated the bands from 551 k-points that symmetry leaves distinct, and misses further points near the edges by about 1 meV.", "The undoped values hang on the gap, and the coefficient above all on the assumption that electrons and holes have the same relaxation time.", "Each mass is that of one parabolic band with as many holes and the same conductivity or Seebeck coefficient. Those are of the holes alone, and count the undoped crystal's own among them.", "While one sign of carrier conducts, the coefficient depends on how the relaxation time changes with energy, and not on its length. The second set of values has scattering in proportion to the density of states, which in doped crystals missed measurements by more, nearly always falling short, and sometimes had the wrong sign.", "Doping only moves the Fermi level in the static crystal's bands, which is crude at 10²¹ per cm³. Phonon drag and polarons are left out, and whether the crystal can be so doped or so heated isn't calculated."], "caution": "Some of these results are doubtful; see the notes after them.", "values": {"net_doping_per_cm3": [1e+18, 1e+19, 1e+20, 1e+21], "seebeck_coefficient_microvolt_per_K": {"300 K": [105, 115, 170, 76], "600 K": [98, 100, 117, 104], "900 K": [82, 83, 90, 101]}, "seebeck_coefficient_with_scattering_by_density_of_states_microvolt_per_K": {"300 K": [67, 67, 64, 107], "600 K": [145, 146, 151, 138], "900 K": [175, 175, 175, 146]}, "seebeck_coefficient_by_axis_microvolt_per_K": {"a": {"300 K": [-193, -189, -121, -58], "600 K": [-225, -226, -230, -206], "900 K": [-236, -236, -242, -285]}, "b": {"300 K": [-168, -162, -66, -9], "600 K": [-256, -255, -249, -107], "900 K": [-278, -279, -281, -262]}, "c": {"300 K": [160, 167, 191, 78], "600 K": [150, 151, 158, 107], "900 K": [127, 127, 130, 110]}}, "conductivity_over_relaxation_time_1e18_per_ohm_m_s": {"300 K": [3.4, 3.5, 5.4, 33], "600 K": [12, 12, 13, 34], "900 K": [22, 22, 23, 39]}, "conductivity_over_relaxation_time_by_axis_1e18_per_ohm_m_s": {"a": {"300 K": [1.3, 1.2, 0.86, 0.69], "600 K": [3.4, 3.4, 2.9, 0.88], "900 K": [5.2, 5.1, 4.7, 1.8]}, "b": {"300 K": [0.38, 0.36, 0.28, 0.56], "600 K": [1.3, 1.2, 1.1, 0.53], "900 K": [2.6, 2.5, 2.3, 0.98]}, "c": {"300 K": [8.6, 9.0, 15, 97], "600 K": [30, 30, 34, 100], "900 K": [57, 58, 61, 110]}}, "undoped_seebeck_coefficient_microvolt_per_K": {"300 K": 104, "600 K": 98, "900 K": 82}, "undoped_seebeck_coefficient_with_scattering_by_density_of_states_microvolt_per_K": {"300 K": 67, "600 K": 145, "900 K": 175}, "undoped_seebeck_coefficient_by_axis_microvolt_per_K": {"a": {"300 K": -193, "600 K": -225, "900 K": -236}, "b": {"300 K": -168, "600 K": -256, "900 K": -278}, "c": {"300 K": 160, "600 K": 150, "900 K": 127}}, "undoped_conductivity_over_relaxation_time_1e18_per_ohm_m_s": {"300 K": 3.4, "600 K": 12, "900 K": 22}, "undoped_conductivity_over_relaxation_time_by_axis_1e18_per_ohm_m_s": {"a": {"300 K": 1.3, "600 K": 3.4, "900 K": 5.2}, "b": {"300 K": 0.38, "600 K": 1.3, "900 K": 2.6}, "c": {"300 K": 8.5, "600 K": 30, "900 K": 57}}, "undoped_carriers_of_each_sign_per_cm3": {"300 K": 5.3e+19, "600 K": 2.4e+20, "900 K": 4.9e+20}, "fermi_level_below_the_valence_band_top_eV": {"300 K": [0.0, 0.0, 0.03, 0.12], "600 K": [0.01, 0.01, 0.02, 0.13], "900 K": [0.03, 0.03, 0.04, 0.13]}, "conductivity_mass_in_electron_masses": {"300 K": [0.65, 0.65, 0.7, 0.86], "600 K": [0.81, 0.81, 0.82, 0.85], "900 K": [0.84, 0.84, 0.85, 0.86]}, "seebeck_mass_in_electron_masses": {"300 K": [2.5, 2.5, 2.7, 2.7], "600 K": [2.5, 2.5, 2.4, 2.1], "900 K": [1.9, 1.9, 1.9, 1.6]}, "highest_power_factor_over_relaxation_time_1e10_W_per_m_K2_s": {"300 K": 27, "600 K": 39, "900 K": 39}, "doping_at_that_power_factor_per_cm3": {"300 K": 4e+20, "600 K": 8e+20, "900 K": 1e+21}, "seebeck_coefficient_at_that_power_factor_microvolt_per_K": {"300 K": 134, "600 K": 119, "900 K": 101}, "gap_of_these_bands_eV": 0.01}, "structure": {"cell": {"a": 7.094, "b": 9.887, "c": 3.153}, "sites": [["Mg", "2a", 0, 0, 0], ["Pd", "4f", 0.25, 0.25, 0.5], ["Pt", "2b", 0.5, 0, 0], ["O", "4j", 0, 0.149, 0.5], ["O", "8p", 0.2101, 0.3737, 0]], "relaxed_in": "r²SCAN", "starting_structure": "a calculated one from the Open Quantum Materials Database"}, "ground_state": {"method": "r²SCAN", "program": "dft", "energy_above_hull_meV_per_atom": 39, "magnetic_order": "none"}, "notes_on_the_results": {"notes": ["The undoped crystal's own electrons and holes change the coefficient by 10 μV/K or more up to 10²⁰ per cm³ at 300 K, up to 10²⁰ at 600 K and up to 10²¹ at 900 K, and the second set's often at heavier doping and lower temperature too. Those values hang on the gap, and on giving electrons and holes the same relaxation time. r²SCAN usually makes a gap too narrow. HSE06 gives these bands a gap of 0.32 eV.", "The bands have next to no gap or overlap, against a gap of 0.05 eV without spin–orbit coupling. A narrow gap or an overlap can change much with the method, and these results with it.", "Within 0.3 eV of their top, the valence bands have maxima at the zone-boundary point k = (0, 0, 0.5) (one valley). Here k is in the reciprocal axes of the conventional cell. Valleys with a barrier of under 15 meV between them count as one.", "The values without an axis are for grains of all orientations side by side. It can conduct under 5% as well along a and along b as it does at best, so the coefficient there is of little use, and a few carriers of the other sign can set it.", "The highest power factor is sought among the dopings of 10¹⁷ to 10²¹ per cm³ that give the coefficient the carriers' own sign, and leave the Fermi level within 0.5 eV of the gap. At 900 K it is still rising at one of those limits.", "The remaining notes are on the crystal's structure and ground state.", "In r²SCAN, a gap as narrow as this crystal's is often half the real one, or less.", "Spin–orbit coupling takes the ground state's density of states at the Fermi level from 0.00 to 0.06 per eV per atom."]}, "run_times": {"this_property": ["r²SCAN+SOC single point with band energies, 4 runs (10 atoms, 432 k-points): from 14 s (bands at 73 k-points) to 28 s (bands at 252 k-points) on 16 vCPUs (AMD EPYC), summing to 81 s.", "BoltzTraP2, band interpolation and Boltzmann transport (10 atoms, 5 bands, 551 irreducible k-points): 26 s on 4 vCPUs (AMD EPYC).", "BoltzTraP2, band interpolation and search for valleys (10 atoms, 5 bands, 551 irreducible k-points): 22 s on 4 vCPUs (AMD EPYC).", "Together these used 25 vCPU-minutes."]}}